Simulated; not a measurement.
{"material": "amorphous Hf₈₉Al₁₁ oxynitride with 43% N", "nominal_atomic_percent": {"Al": 4.23, "Hf": 34.22, "N": 26.47, "O": 35.08}, "how_its_cells_were_made": "The learned potential PET-MAD-S 1.6 cooled 6 melts of about 99 atoms (starting temperature 4300 to 4500 K) at 95 to 290 K/ps, with its pressure corrected to DFT's, to 45% of their starting temperature, and then to 300 K in a few ps. VASP, in r²SCAN+rVV10 without spin, then relaxed each glass's atoms and volume at 0 K. Springs kept the hot anions from pairing. So fast a quench leaves more disorder than a real glass has, and the composition may really crystallise or unmix.", "cell": "Number 5 of 6. One cell's values scatter about the glass's.", "atoms_in_the_cell": {"Al": 4, "Hf": 34, "N": 26, "O": 35}, "structure": {"method": "A learned potential's quench, last relaxed in r²SCAN+rVV10 by our DFT code.", "cubic_cell_side_angstrom": 10.775, "positions_angstrom": {"Al": [[4.85, 2.15, 2.97], [7.85, 5.28, 2.17], [5.75, 9.25, 10.4], [7.12, 0.98, 9.21]], "Hf": [[8.05, 6.5, 9.94], [0.39, 0.74, 1.25], [3.3, 3.55, 7.75], [4.42, 6.07, 9.79], [9.55, 6.88, 7.35], [5.86, 3.77, 0.36], [6.8, 6.75, 4.84], [5.13, 7.14, 2.29], [3.87, 10.51, 8.17], [0.89, 9.15, 6.33], [9.24, 0.19, 4.37], [1.84, 8.61, 3.1], [8.89, 3.51, 9.79], [10.67, 6.49, 4.4], [0.9, 6.05, 9.72], [4.26, 9.32, 5.23], [4.11, 10.36, 1.67], [10.7, 4.01, 1.91], [1.89, 1.22, 4.43], [0.32, 3.75, 6.79], [7.69, 0.99, 1.38], [1.12, 1.21, 8.8], [2.67, 3.37, 0.58], [6.63, 4.5, 7.55], [2.67, 6.57, 7.07], [9.09, 1.43, 7.18], [8.85, 8.46, 2.31], [9.32, 9.53, 10.11], [5.03, 4.17, 5.01], [6.0, 1.48, 6.34], [1.85, 9.08, 10.27], [5.71, 7.74, 7.47], [7.97, 3.25, 4.3], [2.81, 5.59, 3.88]], "N": [[3.76, 8.54, 7.1], [1.99, 9.9, 1.45], [3.93, 4.04, 9.83], [4.94, 6.21, 4.18], [5.37, 5.78, 0.87], [7.02, 4.73, 5.38], [9.63, 5.47, 8.94], [4.0, 9.97, 10.18], [2.71, 7.13, 9.64], [6.09, 8.52, 5.62], [10.68, 7.86, 2.88], [7.51, 2.53, 7.87], [4.77, 5.93, 7.69], [5.95, 2.38, 4.44], [0.34, 10.58, 10.07], [2.04, 9.93, 4.83], [7.39, 6.92, 2.88], [10.38, 2.59, 8.39], [1.66, 4.91, 7.99], [6.94, 4.79, 9.56], [1.74, 2.43, 6.19], [1.78, 7.16, 5.04], [7.27, 2.26, 10.58], [1.14, 4.79, 0.53], [9.31, 10.39, 1.32], [5.1, 3.25, 6.88]], "O": [[8.29, 8.01, 0.45], [7.08, 10.39, 10.48], [8.71, 8.13, 8.7], [8.48, 1.63, 3.15], [5.52, 8.86, 1.3], [5.86, 0.26, 8.17], [9.94, 8.05, 5.69], [0.78, 7.5, 7.67], [0.17, 7.92, 10.39], [1.79, 10.13, 8.02], [4.42, 2.59, 1.27], [6.03, 7.74, 9.51], [9.56, 2.72, 5.55], [8.17, 9.51, 3.81], [9.82, 2.49, 0.72], [5.83, 0.72, 2.12], [7.45, 6.52, 7.13], [4.35, 0.35, 6.06], [10.06, 5.39, 6.02], [3.16, 4.92, 5.83], [0.93, 4.94, 3.52], [8.84, 5.13, 0.69], [7.79, 0.76, 5.71], [9.15, 4.67, 3.27], [10.36, 10.73, 6.2], [3.51, 0.97, 3.24], [3.72, 3.74, 3.45], [4.04, 9.01, 3.21], [0.24, 0.56, 3.43], [3.13, 1.61, 8.42], [8.7, 0.19, 8.71], [6.86, 3.81, 2.25], [1.28, 2.54, 2.25], [1.71, 1.87, 10.59], [2.94, 6.93, 2.36]]}}, "density": {"method": "The volume that VASP's r²SCAN+rVV10 gave after the learned potential's quench.", "known_error": "It was 4% from the measured density (root mean square) in 45 oxide glasses and dense films.", "g_per_cm3": 9.43}, "thermal_conductivity": {"method": "Calculated by the harmonic theory of Allen and Feldman, in r²SCAN+rVV10 without spin, by our plane-wave PAW DFT code. That relaxed the cell's atoms again at its volume, to 0.003 eV/Å, and found its force constants by perturbation theory, at 500 eV and Γ. They were interpolated to 4×4×4 wavevectors, with the long-ranged forces of the Born charges. A mode's diffusivity sums its couplings to the others by the heat flux, and we gave that sum's delta function a Gaussian's standard deviation of 1.2 meV, which is four spacings of the lower half of the modes. The modes have Bose–Einstein statistics, and the structure is frozen at every temperature. Anharmonicity, the long free paths of sound waves, any electrons' heat and a film's interfaces are left out.", "known_error": "It usually reads low, and it failed its check on films. For about 55 bulk oxide glasses at room temperature, it gave a median 0.8 of the measured value, and 0.65 to 1.1 for eight in ten. About a quarter of those were measured as diffusivities, which we multiplied by our own heat capacities. For 19 oxide and nitride films the median was 0.8 too, but that range was 0.5 to 1.6, and it predicted the changes between one laboratory's films no better than assuming none. In–Zn and In–Ga–Zn oxides read 0.45 to 0.75, and no oxide of Hf or Zr could be checked. Other temperatures are nearly unchecked, and the cold values can be much lower still, as Si₃N₄'s was at 100 K.", "cautions": ["Some of these results are doubtful; see the notes after them."], "at_300_k_w_per_m_k": 0.751, "along_x_y_and_z_at_300_k_w_per_m_k": [0.75, 0.755, 0.748], "by_temperature_w_per_m_k": {"100 K": 0.375, "150 K": 0.506, "200 K": 0.611, "250 K": 0.692, "300 K": 0.751, "400 K": 0.827, "500 K": 0.871, "600 K": 0.897}, "notes_on_the_results": {"cautions": ["In this cell, some interpolated modes away from Γ are imaginary, and are left out."]}}, "dielectric_response": {"method": "Perturbation theory in r²SCAN+rVV10 by our DFT code, on a shifted 2×2×2 mesh, with the ions' part from the harmonic modes at Γ. One soft mode can dominate that part in a cell.", "known_error": "These weren't themselves checked against measurements. In 356 oxide cells both constants were a median 2% above those of a method in VASP, whose static constant erred by about 25% against measured oxides. That one was 1.6 to 1.8 times too high for five of nine films with much La or Zr, and only 0.4 to 0.6 of the four highest measured constants, those of Nb₂O₅, SrTa₂O₆, LaLuO₃ and a bismuth borate.", "electronic_dielectric_constant": 5.54, "static_dielectric_constant": 26.3, "mean_born_charges_e": {"Al": 3.02, "Hf": 4.82, "N": -3.2, "O": -2.65}}, "notes_on_the_results": {"remarks": ["1 of the 6 melts showed Bragg peaks at first, and ended amorphous only when cooled again, faster."]}, "run_times": ["r²SCAN+rVV10 relaxation, perturbation theory with a field and Allen–Feldman sums in our DFT code (99 atoms): 1,033 s on 16 vCPUs (AMD EPYC)."]}